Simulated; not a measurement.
{"molecule": "Au(CO)", "what": "The cross section and rate for the ionisation of carbonylgold by electrons, with its polarisability, in the gas", "formula": "CAuO", "ligands": {"CO": "carbonyl"}, "about": "Each species is calculated as one molecule in vacuum, in its lowest form found. Molecules are chosen to fill series, and some have never been made.", "series": ["The ions of M(CO), in the gas", "The ions of AuL (L neutral), in the gas"], "method": {"structure": "The lowest form found of the neutral, a doublet, from starts that the learned potential OrbMol-v2 proposed. It was relaxed in ωB97X-D3(BJ), in PySCF.", "cross_section": "The binary-encounter-Bethe (BEB) model of Kim and Rudd (Phys. Rev. A 50, 3954), a formula with no fitted constant, on the binding and kinetic energies of Hartree–Fock orbitals from PySCF 2.15.1. Those are in def2-TZVP. The level with the largest share (97%) of the orbital that ωB97X-D3(BJ)'s ion lacks is moved to ωB97M-V's vertical ionisation energy, as is any that lies above that, and the others keep Hartree–Fock's energies, which are often too deep. The rates depend strongly on those levels, so they're rougher than the peak. It's the total over all the ions that a collision gives, but leaves out excitation followed by autoionisation. Orbitals of like energies are listed together. Atoms beyond Ne have that basis uncontracted, and SBKJC core potentials, after Huo and Kim (Chem. Phys. Lett. 319, 576). Ionisation from those cores is left out.", "on_G₀W₀'s_levels": "The same sum, on ωB97X-D3(BJ)'s orbitals in that basis, with their binding energies from PySCF's G₀W₀ (density-fitted, by analytic continuation), and with no level moved. Each estimates a band of the photoelectron spectrum, without spin–orbit coupling, though beyond about 20 eV a real band often breaks up into satellites. Levels that DFT puts deeper than 40 eV only keep DFT's energies, and are marked so. A level's make-up is Löwdin's, in the free atoms' orbitals. Each spin has levels of its own, which only roughly stand for the ion's multiplets.", "dipole_and_polarisability": "ωB97M-V without its VV10 term, in PySCF, with all electrons in x2c-TZVPPall and diffuse functions. The polarisability is the electronic part alone, from the dipole in small static fields."}, "checks_against_measurements": ["On 1 measured peak cross section of a transition metal's compound, BEB on Hartree–Fock's levels is off by 0.30 Å² (2.0%), but that is too few to judge. BEB on G₀W₀'s levels is off by 9.7%.", "The rates, and the cross sections away from the peak, aren't checked.", "On 23 measured first photoelectron bands of transition metals' compounds (mostly closed shells), G₀W₀ is off by a mean of 0.25 eV (2.6%) and at most 0.7 eV, which passes the limit of 5% that was set beforehand. Their deeper levels aren't checked.", "On 16 measured polarisabilities (of hydrides, halides, three metallocenes and OsO4), ωB97M-V is off by a mean of 0.31 Å³ (3.6%), which passes the limit of 6% that was set beforehand, as do its trends. It had no case like this one, so this counts as unchecked."], "vertical_ionisation_energy_eV": {"ωB97M-V": 7.68, "PBE0-D3(BJ)": 8.05, "r²SCAN-D4": 8.36, "B2GP-PLYP-D3(BJ)": 7.97, "CCSD(T)": 7.9}, "Hartree–Fock_orbitals_[binding_eV,kinetic_eV,electrons]": [[7.2, 18.8, 1, "moved to the ionisation energy"], [11.4, 59.5, 1], [12.0, 62.3, 1], [12.9, 68.9, 6], [13.2, 67.7, 2], [17.5, 51.3, 1], [18.2, 52.8, 3], [18.9, 50.4, 2], [22.7, 69.0, 2], [42.0, 78.2, 2], [75.5, 67.9, 6], [128.1, 52.2, 2], [310.4, 436.2, 2], [562.9, 794.4, 2]], "BEB_cross_section_Å²": {"8 eV": 0.0526, "10 eV": 0.397, "12 eV": 0.717, "15 eV": 1.59, "20 eV": 3.18, "30 eV": 5.66, "50 eV": 7.76, "70 eV": 8.32, "100 eV": 8.3, "200 eV": 6.94, "500 eV": 4.29, "1000 eV": 2.66}, "its_peak": {"eV": 82, "Å²": 8.38}, "BEB_rate_coefficient_for_Maxwellian_electrons_m³_per_s": {"kT = 2 eV": {"value": 4.4e-16, "with_the_methods'_highest_and_lowest_ionisation_energies": [3e-16, 4.4e-16]}, "kT = 3 eV": {"value": 2.5e-15, "with_the_methods'_highest_and_lowest_ionisation_energies": [2e-15, 2.5e-15]}, "kT = 5 eV": {"value": 1.3e-14, "with_the_methods'_highest_and_lowest_ionisation_energies": [1.1e-14, 1.3e-14]}, "kT = 10 eV": {"value": 6e-14, "with_the_methods'_highest_and_lowest_ionisation_energies": [5.6e-14, 6e-14]}}, "on_G₀W₀'s_levels": {"G₀W₀_levels_[binding_eV,kinetic_eV,electrons,make-up]": [[7.7, 25.6, 1, "65% Au 6s"], [10.4, 57.2, 1, "69% Au 5d"], [10.8, 59.6, 1, "72% Au 5d"], [11.3, 68.0, 5, "99% Au 5d"], [11.4, 67.3, 1, "94% Au 5d"], [11.7, 67.2, 2, "95% Au 5d"], [15.8, 51.9, 1, "41% O 2p, 24% C 2p"], [16.3, 52.5, 1, "44% O 2p, 26% C 2p"], [16.8, 53.7, 3, "60% O 2p, 29% C 2p"], [17.1, 53.5, 1, "48% O 2p, 27% C 2p"], [19.8, 67.6, 2, "48% O 2p, 22% C 2s"], [35.8, 79.3, 2, "58% O 2s"], [67.2, 68.7, 6, "100% Au 5p", "DFT's"], [115.9, 53.7, 2, "99% Au 5s", "DFT's"], [283.7, 435.4, 2, "100% C 1s", "DFT's"], [526.0, 793.7, 2, "100% O 1s", "DFT's"]], "BEB_cross_section_Å²": {"8 eV": 0.0384, "10 eV": 0.327, "12 eV": 0.833, "15 eV": 2.1, "20 eV": 4.08, "30 eV": 6.92, "50 eV": 9.21, "70 eV": 9.78, "100 eV": 9.69, "200 eV": 8.01, "500 eV": 4.91, "1000 eV": 3.03}, "its_peak": {"eV": 80, "Å²": 9.83}, "BEB_rate_coefficient_for_Maxwellian_electrons_m³_per_s": {"kT = 2 eV": 4.8e-16, "kT = 3 eV": 3e-15, "kT = 5 eV": 1.6e-14, "kT = 10 eV": 7.3e-14}, "agreement": "Its first level, at 7.72 eV, is 1% above ωB97M-V's vertical ionisation energy without its spin–orbit shift. Its peak is 17% above that on Hartree–Fock's levels, and its rate at kT = 3 eV is 19% above theirs."}, "in_ωB97M-V": {"dipole_moment_D": 1.04, "mean_polarisability_Å³": 9.01}, "atoms_in_ωB97X-D3(BJ)_Å": "Au 0.000 0.000 0.000; C -1.176 1.226 1.173; O -2.249 1.510 1.400", "run_times": ["ωB97X-D3(BJ) relaxations of a neutral species, with its vibrations, and its single points in four functionals and with spin–orbit coupling, and its ions at that structure, its Hartree–Fock orbitals and its dipole in small fields, in PySCF (3 atoms): 266 s on 4 vCPUs (AMD EPYC).", "ωB97X-D3(BJ) single points of a neutral and its cation, with the neutral's Hartree–Fock orbitals and G0W0 levels, in PySCF (3 atoms): 25 s on 4 vCPUs (Intel Xeon)."]}